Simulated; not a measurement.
{"formula": "CuB2O4", "space_group": "I-42d", "property": "relaxed structure and ground state", "method": {"name": "PBE", "program": "dft", "in_general": "The crystal is relaxed with density functional theory in a plane-wave PAW code, using PBE, a GGA functional, with spin. DFT starts from a learned potential's guess (PET-MAD or PET-OMat) where that lies near the starting structure, and from the starting structure too where the guess goes far. A few collinear magnetic orders are tried wherever a moment survives, and the relaxation keeps the starting symmetry unless such an order lowers it. All this is at 0 K, for perfectly ordered crystals, without zero-point energy, spin–orbit coupling, a Hubbard U or long-range dispersion forces."}, "structure": {"cell": {"a": 11.595, "c": 5.688}, "sites": [["Cu", "4a", 0, 0, 0], ["Cu", "8d", 0.4182, 0.25, 0.125], ["B", "8d", 1, 0.25, 0.125], ["B", "16e", 0.1476, 0.6853, 0.4472], ["O", "8d", 0.2525, 0.25, 0.125], ["O", "8d", 0.5843, 0.25, 0.125], ["O", "16e", 0.0694, 0.6597, 0.2456], ["O", "16e", 0.074, 0.1872, 0.2963]], "relaxed_in": "PBE", "starting_structure": "a measured one from the Crystallography Open Database", "before_relaxation": {"space_group": "I-42d", "cell": {"a": 11.484, "c": 5.62}, "sites": [["Cu", "4a", 0, 0, 0], ["Cu", "8d", 0.4185, 0.25, 0.125], ["B", "8d", 0.9989, 0.25, 0.125], ["B", "16e", 0.1484, 0.6838, 0.4492], ["O", "8d", 0.2528, 0.25, 0.125], ["O", "8d", 0.5827, 0.25, 0.125], ["O", "16e", 0.0708, 0.659, 0.2481], ["O", "16e", 0.0745, 0.189, 0.2956]]}}, "values": {"volume_Å3_per_atom": 9.1, "density_g_per_cm3": 3.89, "formation_energy_eV_per_atom": -1.876, "band_gap_eV": 0.79, "least_direct_gap_eV": 0.79, "magnetic_order": "antiferromagnetic", "net_spin_moment_μB_per_formula_unit": 0.0, "largest_atomic_spin_moment_μB": 0.64}, "measured": ["Measured at an unlisted temperature: a = 11.484 Å and c = 5.620 Å (Martinez-Ripoll et al., Acta Crystallographica B, 1971; COD 9013890). The relaxed volume is 3.2% larger. In the measured cell, the relaxed fractional coordinates put every atom within 0.03 Å of its measured place."], "notes_on_the_results": {"notes": ["Relaxed CuB₂O₄: space group I-42d, 42 atoms in the primitive cell, 9.10 Å³ per atom, 3.89 g/cm³", "Neighbours: Cu1 has 4 O at 2.02 Å [CuO₄ square]. Cu2 has 4 O (1 at 1.92, 1 at 1.93 and 2 at 2.01 Å) [CuO₄ square]. B1 and B2 have 4 O at 1.46 to 1.49 Å. O1, O2, O3 and O4 have 2 B at 1.46 to 1.49 Å (114 to 123° apart) and 1 Cu at 1.92 to 2.02 Å. The shortest Cu–Cu distance is 3.72 Å.", "Formation energy: −1.876 eV per atom, from fcc Cu (space group Fm-3m), α-rhombohedral B (space group R-3m) and O₂ molecules.", "Magnetism: undecided, since the lowest states are too close to rank with confidence. One has a net moment of 0.3 μB per formula unit, and the results here are for another, which is antiferromagnetic, with no net moment. Spins are opposed in half of the Cu1–Cu2 pairs at 3.72 Å and in all of the Cu2–Cu2 pairs at 4.54 Å. The spins form alternating (110) layers, 1.4 Å apart. The moments within atomic spheres, whose radii are about 0.4 of each atom's shortest bond and so grow with it, are Cu1 ±0.60, Cu2 ±0.64, O1 ±0.05, O2 ±0.05, O3 ±0.05, O4 ±0.07 μB.", "This is the lowest state found from 15 collinear starts. On the structure relaxed from parallel spins, rougher runs with fewer k-points give the states these energies in meV per Cu, by the share of pairs that are opposed: this order (half of Cu1–Cu2 at 3.72 Å, all of Cu2–Cu2 at 4.54 Å and none at 4.83 Å), −8.6; half of Cu1–Cu2 at 3.72 Å, half of Cu2–Cu2 at 4.54 Å and half at 4.83 Å, −8.4; half of Cu1–Cu2 at 3.72 Å, none of Cu2–Cu2 at 4.54 Å and none at 4.83 Å, −8.3; parallel, 0; all of Cu1–Cu2 at 3.72 Å, none of Cu2–Cu2 at 4.54 Å and none at 4.83 Å, +1.2. With the full k-points, and relaxed only where that promised a gain, this state lies 8.6 meV per Cu below parallel spins. Relaxing this order promised next to no gain, so its structure is the one to which the parallel start relaxed. The list leaves out further states, from −8.3 up.", "Band gap (PBE): 0.79 eV, direct, at the zone-boundary point k = (1, 0, 0). The conduction bands are as low at the zone-boundary point k = (0.5, 0.5, 0), to within 0.01 eV. Here k is in the reciprocal axes of the conventional cell."]}, "run_times": {"this_calculation": ["The learned potential PET-MAD, first guess at the structure, which DFT may not use (42 atoms): 10 s on 4 vCPUs (AMD EPYC).", "PBE single point, 5 runs (42 atoms): from 13 s (45 k-points, light settings) to 28 s (24 k-points, spin-polarised) on 4 vCPUs, summing to 1.7 min.", "PBE single point, 17 runs (spin-polarised): from 7 s (42 atoms, 45 k-points, light settings) to 78 s (42 atoms, 160 k-points) on 16 vCPUs (AMD EPYC), summing to 9.2 min.", "PBE relaxation (42 atoms, 45 k-points, spin-polarised, 6 steps): 29 s on 16 vCPUs (AMD EPYC).", "PBE single point with band energies, 2 runs (42 atoms, 160 k-points, spin-polarised): 77 s (bands at 18 k-points) and 91 s (bands at 110 k-points) on 16 vCPUs.", "Together these used 3.4 vCPU-hours."]}}